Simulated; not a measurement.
{"formula": "KLu(CO3)2", "space_group": "C2/c", "property": "band gap", "method": {"name": "HSE06, without phonons or spin–orbit coupling, but for the values that name the coupling", "program": "dft"}, "notes": ["Coordinates of k are in the reciprocal axes of the conventional cell."], "values": {"band_gap_eV": 6.44, "gap_type": "direct", "valence_top_at": "zone-boundary point k = (0, 1, 0)", "conduction_bottom_at": "zone-boundary point k = (0, 1, 0)", "least_direct_gap_eV": 6.44, "band_gap_with_spin_orbit_eV": 6.44}, "structure": {"cell": {"a": 8.33, "b": 9.412, "c": 6.841, "beta": 110.12}, "sites": [["K", "4e", 0, 0.1202, 0.25], ["Lu", "4e", 0, 0.5926, 0.25], ["C", "8f", 0.2294, 0.374, 0.2506], ["O", "8f", 0.0813, 0.3811, 0.1008], ["O", "8f", 0.173, 0.2317, 0.7301], ["O", "8f", 0.2351, 0.022, 0.6206]], "relaxed_in": "r²SCAN", "starting_structure": "a calculated one from the Materials Project"}, "ground_state": {"method": "r²SCAN", "program": "dft", "energy_above_hull_meV_per_atom": 0, "band_gap_eV": 5.11, "magnetic_order": "none"}, "notes_on_the_results": {"notes": ["Spin–orbit coupling doesn't change the gap in r²SCAN on this structure, and so is taken not to change HSE06's."], "on_the_method": {"known_error": "In our tests on 19 crystals other than halides to which it gave over 6 eV, HSE06 missed the measured gap, mostly an edge of absorption, by 0.65 eV on average, and was usually too narrow."}}, "run_times": {"this_property": ["HSE06 single point with band energies (20 atoms, 3×3×3 k-mesh, bands at 6 k-points): 18 s on 16 vCPUs (AMD EPYC).", "r²SCAN+SOC single point with band energies (20 atoms, 45 k-points, with a search for the band edges over many further k-points): 18 s on 16 vCPUs (AMD EPYC).", "Together these used 9.6 vCPU-minutes.", "Of these, the runs added for a study of the band edges with spin–orbit coupling (methods run: r²SCAN+SOC) used 4.8 vCPU-minutes.", "A calculation may also rest on runs that weren't added for it."]}}